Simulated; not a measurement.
{"formula": "VMoO2", "space_group": "Pc", "property": "quasiparticle band gap", "method": {"name": "G₀W₀ from HSE06, without phonons or spin–orbit coupling", "program": "VASP 6.6.1", "known_error": "In our tests on 15 magnetic insulators of 3d metals, G₀W₀ from HSE06 was within 0.45 eV of the measured gap, mostly an optical one, in five of divalent manganese, and 0.8 to 1.8 eV too wide in the others, but in one more, which r²SCAN leaves nearly without a gap, it was 1.1 eV too narrow."}, "notes": ["The d orbitals of V are filled as in the ground state, but neither HSE06 nor G₀W₀ has a U.", "VASP gives the quasiparticle levels, in the ground state's magnetic order, and our own scripts extrapolate them in k-points and basis and interpolate them between k-points.", "The remaining notes are on the crystal's structure and ground state.", "In r²SCAN+U, our DFT code puts Mo₂O₃, of which our lists have no measured sample, 0.2 eV per Mo below a mixture of Mo and MoO₂, with the metal at its fitted energy. VASP, whose U acts on other orbitals, puts it 0.1 eV above. So the energy of a reaction in which trivalent Mo changes its valence is unsure by a few tenths of an eV per Mo, which can bear on the energy above the hull.", "The gap in r²SCAN+U may be too narrow, but a U on Mo or W can also open a gap in a crystal that is really a metal.", "r²SCAN+U can choose the wrong magnetic order, or give one to a crystal that really has none.", "With a U, an order of the d orbitals can distort a crystal far more than it really does."], "caution": "The crystal's structure or ground state is in some doubt; see the notes after the results.", "values": {"band_gap_eV": 0.0, "numerical_error_eV": 0.24}, "structure": {"cell": {"a": 6.547, "b": 3.053, "c": 5.258, "beta": 106.36}, "sites": [["V", "2a", 0, 0.2474, 0], ["Mo", "2a", 0.4992, 0.2992, 0.5022], ["O", "2a", 0.162, 0.2367, 0.3845], ["O", "2a", 0.837, 0.2738, 0.6134]], "relaxed_in": "r²SCAN+U (U = 1 eV on V and 2.7 eV on Mo)", "starting_structure": "a calculated one from the Alexandria database"}, "ground_state": {"method": "r²SCAN+U", "program": "our DFT code", "energy_above_hull_meV_per_atom": 243, "band_gap_eV": 0.19, "magnetic_order": "antiferromagnetic"}, "notes_on_the_results": {"notes": ["G₀W₀ closes the gap, or leaves it under 0.05 eV.", "By their charge within the atoms' spheres, at the nearest k-points that were calculated, the states at the top are 53% Mo d and 16% V d, and those at the bottom 29% Mo d. At the bottom, most of the charge lies between the spheres. At the k-points that were calculated, the lowest empty level with 35% or more of its charge in d orbitals lies 1.09 eV above the bottom. It has 58% in them, with most on Mo. In HSE06 that margin is 1.02 eV. The bands are mixed, so counting d levels from another share moves G₀W₀'s margin, to 0.00 eV from 30%. In these runs HSE06's own gap is 0.20 eV. The electrons' permittivity ε∞, in the RPA on HSE06's orbitals, is 9.6 on the finest mesh, and 10.2 on the one before. The quasiparticles' weights Z are 0.72 at the top and 0.75 at the bottom.", "Convergence: meshes of 4 and 8 k-points, with the screening and the empty bands cut off at 100 eV, put the two edge states −0.36 eV apart. Extrapolating the mesh changes that by −0.03 eV, and extrapolating the basis by +0.18 eV. These steps are numerical, and only their sum is G₀W₀'s gap. The basis's effect was found by G₀W₀ from r²SCAN+U on a coarse mesh, with cutoffs of up to 390 eV, and carried to these states by a fit on their orbitals. The gap's numerical error is about ±0.24 eV, mostly from interpolating between the mesh's k-points.", "So narrow a gap in HSE06 screens too strongly, and one step of GW from it is unreliable. The basis's effect was found from orbitals whose gap on the coarse mesh is 1.1 eV, far from HSE06's. In our tests on three fluorides of Cu and Cr with such a difference, that effect was wrong by up to 0.6 eV, in either direction. The numerical error allows only 0.1 eV for this.", "The remaining notes are on the crystal's structure and ground state.", "The crystal's relaxation began in space group R-3m with 4 atoms in the primitive cell, and didn't keep that symmetry.", "The lowest calculated mixture of competing phases rests on the fitted energy of Mo, with which that metal's compounds are usually off by 0.1 eV for each of its atoms, and seldom by over 0.3. Alloys and other metal-rich compounds of Mo are left out in r²SCAN+U, and one of them might lower the mixture.", "A U works against bonds between atoms of Mo or W, and favours moments in their place: in our tests with r²SCAN, it removed the pairs of MoO₂'s measured structure, and took the real La₂Mo₂O₇ from 9 to 67 meV per atom above the hull. Here such atoms have moments and lie near enough to bond, so those moments, the structure and any gap may be false, and the crystal may seem more stable than it is."]}, "run_times": {"this_property": ["VASP, G₀W₀@HSE06 quasiparticle energies with ground states in r²SCAN+U and HSE06 (16 atoms, 4 k-points, 544 bands, 100 eV screening cutoff, spin-polarised): 28 min on 16 vCPUs (AMD EPYC).", "VASP, G₀W₀@HSE06 quasiparticle energies with ground states in r²SCAN+U and HSE06 (16 atoms, 2×2×2 k-mesh, 544 bands, 100 eV screening cutoff, spin-polarised): 45 min on 32 vCPUs (AMD EPYC).", "VASP, G₀W₀@r²SCAN+U quasiparticle energies with their ground state, 2 runs (4 k-points, 100 eV screening cutoff, spin-polarised): 2.3 min (8 atoms, 272 bands) and 9.5 min (16 atoms, 544 bands) on 16 vCPUs.", "VASP, G₀W₀@r²SCAN+U quasiparticle energies with their ground state, 2 runs (16 atoms, 4 k-points, spin-polarised): 52 min (1,984 bands, 260 eV screening cutoff) and 4.4 h (3,616 bands, 390 eV screening cutoff) on 32 vCPUs (AMD EPYC).", "Together these used 205 vCPU-hours."]}}